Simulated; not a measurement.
{"property": "migration barrier of a dopant or an impurity", "host": "CdTe", "host_structure": "zinc-blende", "guest": "Ru", "defect": "interstitial Ru", "charge": 2, "unpaired_electrons": 4, "choice_of_charge": "A rough first look in r²SCAN tried the charges +4, +3, +2, +1 and 0. This one was taken as the lowest of those over part of the gap. It needn't be the stable one at a given Fermi level.", "definition": "The highest point of the lowest path that was found on which the guest can travel without end in at least one direction, counted from the defect's lowest form (a form is a relaxed local minimum), at a fixed charge and spin. As for diffusion in equilibrium, the path needn't pass through that form, though a guest that starts there has to get out of it first. The guest may take a host atom's site while that atom stays beside it (within 3.3 Å for the lowest form, unless the path has a lower one, and about 4.7 Å on the way, or 0.3 Å more in the larger cell). It leaves out the energy to form the defect, and any trapping at others.", "method": "Plane-wave PAW DFT in our DFT code, on the host's r²SCAN lattice, with the supercell fixed and all atoms free. Forms were relaxed from many starts and joined by climbing-image elastic bands, in r²SCAN at 420 eV, in 64 sites with 2×2×2 k-points. The search then went on from its low forms and hops in 128 sites with one mean-value k-point. In all it took 152 relaxations and 81 bands in r²SCAN. r²SCAN's barrier is from single points on the deciding structures, at 520 eV with 2×2×2 k-points. HSE06's adds to each of those the change from r²SCAN to HSE06 in the 64-site cell, where both relaxed the forms and the bands. HSE06 had no search of its own. The number of unpaired electrons was held, and a path on which it changes could be lower. A charged cell has a uniform background, and no correction, which would nearly cancel in a barrier. There is no zero-point, thermal, spin–orbit or added dispersion term.", "known_errors": "Against measured barriers of interstitials, r²SCAN missed 13 in covalent semiconductors, mostly silicon, by 0.11 eV on average (at worst 0.75 too low); 5 of H, Li and He in TiO₂, SnO₂ and In₂O₃ by 0.42 eV on average (at worst 1.15 too low); and 10 loosely measured ones, most in nitrides, by 0.43 eV on average (at worst 1.15 too low). HSE06 did about as well. None was of a halogen or in HfO₂, ZrO₂ or Al₂O₃, and a measured barrier can include trapping or be along a harder direction. The search can miss a lower form or path. A second one, with other random starts and twice the effort, moved 3 of 97 barriers by over 0.1 eV. VASP, on the same structures, came within 0.02 eV of 18 r²SCAN barriers of closed-shell defects in hosts with a gap, on average, and 0.11 at worst.", "doubts": ["Some of these results are doubtful; see the notes after them."], "migration_barrier_eV": {"r2SCAN": 0.4, "HSE06": null}, "r2SCAN_barrier_is_for_travel": "in all three dimensions", "why_null": {"HSE06": "The runs for its lowest form or its highest saddle gave no result."}, "directions": {"about": "These are r²SCAN's as relaxed, and those by extent count from form A. Directions and planes are in the conventional cell, and stand for their equivalents, which together may span more dimensions than one path does. All but the lowest had a lighter search, and so are upper bounds.", "r2SCAN_barriers_by_extent_of_travel_eV": {"in all three dimensions": 0.41}}, "path": {"about": "Structures and energies here are r²SCAN's as relaxed, before the final single points, and energies count from form A. A letter stands for all of a form's copies by symmetry, and a hop may be taken either way. Up to five of the lowest forms are listed, with those on the path. Other atoms than those named may lie well off their sites.", "forms": {"A": {"r2SCAN_energy_eV": 0.0, "is": "Ru between the sites. Nearest to the guest are 4 Te at 2.77 to 2.82 Å and 5 Cd at 3.30 to 3.43 Å."}, "B": {"r2SCAN_energy_eV": 0.16, "is": "Ru on a site of Cd, with a displaced Cd atom 2.9 Å from it. Nearest to the guest are 4 Te at 2.72 to 2.77 Å and 1 Cd at 2.89 Å."}, "C": {"r2SCAN_energy_eV": 0.33, "is": "Ru between the sites. Nearest to the guest are 1 Cd at 2.64 Å and 3 Te at 2.71 to 2.73 Å."}, "D": {"r2SCAN_energy_eV": 0.36, "is": "Ru on a site of Cd, with a displaced Cd atom 2.8 Å from it. Nearest to the guest are 4 Te at 2.66 to 2.82 Å and 1 Cd at 2.78 Å."}, "E": {"r2SCAN_energy_eV": 0.37, "is": "Ru between the sites. Nearest to the guest are 3 Te at 2.79 to 2.80 Å and 3 Cd at 2.96 to 2.97 Å."}}, "hops": [{"hop": 1, "between": ["A", "C"], "largest_moves": "Ru by 2.6 Å", "r2SCAN_energies_along_it_eV": [0.01, 0.08, 0.31, 0.41, 0.4, 0.39, 0.33], "is_the_highest": true, "its_moments_or_occupations_change_on_the_way": true}], "a_sequence_of_hops_that_repeats": [1, 1], "at_the_highest_saddle": "Nearest to the guest are 3 Te at 2.74 to 2.78 Å and 3 Cd at 2.95 to 2.97 Å."}, "other_spins_with_energies_over_this_lowest_form": [{"unpaired_electrons": 2, "lowest_form_eV": {"r2SCAN_in_the_smaller_cell": 0.2}, "top_of_its_path_eV": {"r2SCAN_in_the_smaller_cell": 0.53}}, {"unpaired_electrons": 0, "is_a_closed_shell": true, "lowest_form_eV": {"r2SCAN_in_the_smaller_cell": 0.27}, "top_of_its_path_eV": {"r2SCAN_in_the_smaller_cell": 1.11}}], "r2SCAN_as_relaxed_by_sites_in_the_supercell_eV": {"64": 0.39, "128": 0.41}, "structures": {"about": "The cells are the host's r²SCAN ones. The atoms are those within 4.5 Å of the guest, in Å from it, as r²SCAN relaxed them. The saddle needn't lie beside the lowest form.", "space_group": "F-43m (216)", "conventional_cell_ang": [[6.557, 0.0, 0.0], [0.0, 6.557, 0.0], [0.0, 0.0, 6.557]], "supercell_ang": [[0.0, 13.115, 13.115], [13.115, 0.0, 13.115], [13.115, 13.115, 0.0]], "lowest_form": ["Ru 0.00 0.00 0.00", "Te -1.62 -1.54 1.64", "Te 1.65 -1.52 -1.63", "Te -1.57 1.69 -1.60", "Te 1.60 1.68 1.59", "Cd 0.02 -3.30 0.00", "Cd -3.38 0.09 0.01", "Cd 0.02 0.09 -3.42", "Cd 0.02 0.09 3.42", "Cd 3.43 0.09 0.00", "Cd 0.02 3.51 0.00"], "highest_saddle": ["Ru 0.00 0.00 0.00", "Te -0.55 -0.54 2.62", "Te 2.65 -0.52 -0.55", "Te -0.51 2.68 -0.53", "Cd -2.47 1.18 1.11", "Cd 1.15 -2.49 1.10", "Cd 1.16 1.17 -2.47", "Cd -2.18 -2.20 -2.18", "Te -0.57 -0.56 -3.85", "Te -3.87 -0.56 -0.59", "Te -0.58 -3.91 -0.59"]}, "notes_on_the_results": {"doubts": ["The search reached its limit of time before it had tried every likely hop, so a lower path is likelier than usual."]}, "warnings_in_any_run_including_those_set_aside": {"cutoff_below_recommended": "The cutoff of 420 eV is below the recommended 500 eV.", "changed_orbitals": "An atom's p, d or f electrons moved to other orbitals or atoms between two SCF runs.", "neb_electronic_states": "The barrier may be based on energies from two different electronic states.", "barrier_in_doubt": "The path is highest at an end point, so it has no barrier, to the accuracy of force_tolerance.", "band_order_not_read": "Two electronic states cross at the path's highest point.", "neb_end_point": "The last end point is roughly 0.006 eV above its minimum, with a residual force of 0.0393 eV/Å, so the barrier from this end point is underestimated."}, "run_times": ["a first look at one charge, with several r²SCAN relaxations side by side, in our DFT code (65 atoms): 5,510 s on 16 vCPUs (AMD EPYC).", "a stretch of the search, which is many r²SCAN relaxations and elastic bands, in our DFT code, 14 runs (65 to 129 atoms): 4,019 to 9,969 s each on 32 vCPUs (AMD EPYC).", "r²SCAN single point, in our DFT code, 11 runs (65 atoms): 72 to 440 s each on 16 vCPUs (AMD EPYC, Intel Xeon).", "a stretch of the search, which is many r²SCAN relaxations and elastic bands, in our DFT code, 10 runs (65 atoms): 5,904 to 7,780 s each on 16 vCPUs (AMD EPYC).", "r²SCAN single point, at the higher cutoff and on the finer mesh, in our DFT code, 3 runs (129 atoms): 567 to 1,702 s each on 16 vCPUs (AMD EPYC, Intel Xeon).", "r²SCAN single point, at the higher cutoff and on the finer mesh, in our DFT code, 3 runs (129 atoms): 798 to 2,071 s each on 32 vCPUs (Intel Xeon).", "relaxations in r²SCAN and then in HSE06, in our DFT code, 4 runs (65 atoms): 540 to 3,590 s each on 32 vCPUs (AMD EPYC, Intel Xeon).", "elastic bands in r²SCAN and then in HSE06, with their ends' relaxations, in our DFT code (65 atoms): 10,420 s on 32 vCPUs (Intel Xeon)."]}